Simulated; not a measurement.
{"material": "amorphous SiO₂/largely crystalline HfO₂ with an oxide layer of 75% Te and 25% La", "family": "dipole layers between amorphous silica and largely crystalline hafnia", "design": {"dopant": "Te", "codopant": "La", "share": 25}, "added_cations_1e14_per_cm2": {"La": 1.81, "Te": 5.44}, "method": "Learned potentials made this structure. NEP89 quenched the two films, and PET-MAD relaxed them, and then, with every mass set to 25 u, melted the middle of the stack at 5000 K, held it at 3200 K for 4.5 ps, cooled it to 1400 K in 9 ps and then to 100 K, and relaxed it. r²SCAN at 500 eV (PAW, Γ point, dipole correction) then relaxed it for up to 12 steps, towards 0.12 eV/Å. Atoms tagged 0 stayed where the potentials put them, and those tagged 2 moved as one body. The undoped stacks' and crystalline oxides' values were calculated beforehand in the DFT code, with the same PAW files. A threshold shift is the vacuum step of a blank, which is the same stack with a layer of HfO₂, less this stack's.", "check_against_measurements": "This method missed its check: for six elements, differences between mean shifts were 0.32 V off, where 0.25 was allowed and predicting no change gives 0.44. That supports a large change's direction, and not its size. The other quantities are unchecked. No measured shift was compared for Te.", "limits": "There is no silicon channel, gate metal or fixed charge, and the layer was put at the interface by hand. The potentials have no explicit long-range electrostatics. PET-MAD's energies favour large dipoles more than r²SCAN's do, so it probably exaggerates differences between layers. The slab's free faces can set its gap. The melt's height is fixed by an assumed volume for each oxide, which the added thickness mostly repeats.", "note": "This is one small glass. Its step scatters from glass to glass by 0.6 to 1.2 V, depending on the layer, so only the mean of many is a prediction. A state's shares are as the DFT code divides it among the atoms, and another division would give other shares.", "zero_of_the_shifts": "The blank only adds HfO₂ to HfO₂, which should shift nothing, yet its vacuum step lies 0.26 ± 0.05 V from that of the stack with no layer, for an unknown cause. So the zero of these shifts is unsure by about that much, and those from the blank were mostly more negative than the measured ones.", "threshold_shift_of_all_cells_V": {"mean": -0.716, "standard_error": 0.081, "cells": 128, "mean_from_the_stack_with_no_layer": -0.451}, "r2SCAN": {"vacuum_step_hafnia_less_silica_eV": -1.111, "slab_gap_eV": 3.216, "highest_filled_state_shares": {"O": 0.76, "Si": 0.03, "Hf": 0.0, "Te": 0.19, "La": 0.01}, "lowest_empty_state_shares": {"O": 0.41, "Si": 0.01, "Hf": 0.05, "Te": 0.52, "La": 0.02}, "threshold_shift_V": -0.508, "largest_force_left_eV_per_angstrom": 0.102, "dopants": {"La": {"effective_coordination_number": 6.68, "oxygen_bond_angstrom": 2.442, "share_of_its_oxygens_on_Si": 0.0, "share_of_its_oxygens_on_Hf": 0.92}, "Te": {"effective_coordination_number": 3.36, "oxygen_bond_angstrom": 1.924, "share_of_its_oxygens_on_Si": 0.37, "share_of_its_oxygens_on_Hf": 0.47}}, "Si_O_Si_bridges": 44, "oxygens_on_one_Si": 8, "O_O_bonds": 0}, "structure_from_the_learned_potentials": {"cell_angstrom": [10.5, 10.5, 30.0], "elements": "O O O O O O Si Si O Si Si O Si Si O O O Si O O O O O Si O Si O O O O O O Si O O Si Si Si O Si O O O O Si O O O Si O O Si Si Si O Si O O O Si O Si O O O Si O O O Si O O O Hf O Hf O O Hf O O O O O Hf Hf O O O O O O Hf O Hf O O O O Hf O O O O O O Hf Hf Hf Hf O O Hf O O O Hf Hf O O O Hf O O O Hf Hf Hf O Hf O O O Hf Hf O O Hf O O O O O Hf O O O O Te O O O Te O O O La Te La O O O Te O O Te Te", "tags": "01001011010111000000111110000110010111011001010100001110001000111111111121122112221212221211211211112221111212112222212221212222212112111211211111111111111111111111111", "positions_angstrom": [[6.141, 8.973, 7.389], [0.328, 9.775, 17.342], [9.391, 1.949, 9.149], [10.166, 5.298, 6.343], [0.748, 7.637, 9.908], [6.963, 2.756, 8.501], [8.323, 3.2, 9.279], [8.809, 10.059, 14.672], [1.742, 6.793, 5.571], [4.343, 8.711, 10.593], [8.683, 5.002, 6.949], [8.834, 0.471, 11.191], [7.952, 3.593, 12.43], [2.206, 8.02, 12.551], [5.403, 3.307, 6.544], [3.148, 7.397, 7.748], [1.824, 9.548, 8.072], [3.17, 6.574, 6.343], [3.683, 3.306, 8.521], [4.172, 9.455, 9.138], [2.881, 8.769, 11.294], [2.583, 6.402, 12.514], [8.883, 7.378, 11.188], [3.475, 3.624, 10.092], [4.621, 7.133, 10.303], [0.199, 6.823, 6.093], [8.494, 9.266, 6.665], [4.538, 7.1, 5.615], [6.724, 8.22, 5.094], [3.099, 2.274, 10.899], [1.882, 3.719, 12.683], [7.877, 6.436, 6.728], [0.592, 8.653, 8.659], [2.302, 4.726, 10.335], [10.077, 9.801, 9.142], [9.03, 0.42, 9.594], [10.459, 7.195, 11.243], [3.002, 10.435, 14.322], [7.638, 0.006, 8.903], [7.709, 6.487, 11.87], [1.399, 8.034, 19.05], [3.407, 5.007, 6.595], [8.854, 4.558, 8.522], [0.281, 5.638, 11.597], [5.357, 8.448, 6.032], [9.117, 0.611, 15.865], [4.016, 9.436, 6.374], [2.752, 1.151, 13.248], [8.147, 7.855, 5.883], [7.968, 3.675, 6.264], [6.979, 1.038, 6.556], [7.304, 10.127, 7.377], [2.097, 2.152, 12.181], [5.392, 5.75, 10.004], [8.273, 5.169, 12.647], [4.506, 4.257, 7.51], [0.11, 7.644, 7.495], [5.345, 5.358, 8.424], [6.943, 7.402, 12.926], [3.329, 9.028, 7.822], [9.567, 7.525, 5.115], [6.842, 2.643, 6.892], [7.899, 3.375, 10.82], [9.81, 0.018, 13.497], [3.461, 4.086, 17.51], [9.72, 1.154, 12.353], [4.768, 4.412, 10.728], [0.594, 8.091, 12.446], [6.861, 5.969, 10.59], [1.789, 5.119, 11.828], [3.276, 1.096, 17.545], [0.678, 1.513, 11.759], [10.286, 3.651, 24.904], [1.576, 1.51, 20.813], [9.221, 8.572, 15.29], [10.284, 10.342, 23.379], [5.035, 9.223, 23.092], [5.024, 7.908, 18.757], [5.156, 6.926, 20.679], [5.034, 6.501, 22.893], [5.035, 3.972, 23.083], [6.782, 3.652, 24.902], [4.924, 2.911, 19.22], [8.534, 9.227, 23.086], [5.116, 1.44, 20.753], [6.784, 5.09, 23.373], [10.287, 6.458, 24.844], [10.282, 1.208, 24.856], [6.647, 3.241, 13.323], [1.534, 9.222, 23.087], [6.742, 0.201, 21.312], [10.157, 2.54, 20.834], [1.534, 7.749, 24.476], [10.356, 0.037, 21.279], [3.206, 4.1, 19.649], [8.535, 3.976, 23.09], [6.772, 5.379, 21.221], [1.309, 0.314, 19.205], [8.674, 10.474, 19.27], [5.098, 1.944, 17.415], [5.042, 1.25, 22.895], [8.534, 6.504, 22.89], [3.281, 8.898, 24.906], [7.049, 7.821, 20.416], [3.088, 5.326, 21.266], [6.825, 5.976, 17.783], [1.368, 1.183, 17.16], [1.534, 2.502, 24.481], [8.538, 6.539, 20.812], [5.034, 7.751, 24.479], [1.456, 5.312, 19.231], [4.876, 5.381, 19.449], [10.287, 5.088, 23.373], [3.285, 6.455, 24.848], [1.539, 6.499, 22.89], [10.283, 8.899, 24.903], [3.284, 10.336, 23.378], [10.359, 9.368, 19.556], [6.784, 6.458, 24.847], [6.785, 8.9, 24.905], [8.536, 1.256, 22.895], [8.464, 1.238, 20.816], [1.536, 3.969, 23.086], [1.555, 2.809, 19.093], [3.286, 3.649, 24.903], [3.285, 5.088, 23.373], [8.534, 7.754, 24.475], [5.036, 2.504, 24.477], [3.287, 1.207, 24.848], [6.64, 4.344, 19.285], [1.53, 1.249, 22.898], [8.62, 5.053, 19.334], [6.837, 0.922, 16.922], [6.785, 10.342, 23.38], [10.358, 4.004, 19.529], [3.277, 2.64, 21.053], [6.816, 3.291, 17.583], [8.535, 2.504, 24.482], [3.344, 7.825, 20.852], [10.348, 5.265, 21.23], [6.789, 1.209, 24.855], [10.142, 7.811, 20.859], [2.655, 8.857, 13.854], [1.564, 6.749, 20.725], [4.963, 2.712, 15.512], [7.09, 2.642, 20.443], [5.307, 0.386, 19.013], [1.98, 0.182, 15.533], [10.416, 8.075, 16.706], [3.341, 0.171, 21.131], [9.083, 2.531, 12.948], [3.123, 4.94, 14.93], [8.187, 2.288, 16.502], [9.19, 7.957, 18.121], [7.282, 9.939, 14.074], [9.539, 2.517, 17.881], [3.33, 9.419, 19.056], [5.35, 6.519, 16.798], [6.944, 9.189, 18.269], [6.127, 8.116, 16.16], [4.606, 10.378, 14.543], [1.322, 2.893, 16.054], [5.742, 8.839, 13.662], [5.927, 5.388, 15.163], [5.395, 9.341, 11.699], [5.0, 4.02, 14.186], [2.048, 4.595, 16.388]]}, "structure_after_r2SCAN": {"cell_angstrom": [10.5, 10.5, 30.0], "elements": "O O O O O O Si Si O Si Si O Si Si O O O Si O O O O O Si O Si O O O O O O Si O O Si Si Si O Si O O O O Si O O O Si O O Si Si Si O Si O O O Si O Si O O O Si O O O Si O O O Hf O Hf O O Hf O O O O O Hf Hf O O O O O O Hf O Hf O O O O Hf O O O O O O Hf Hf Hf Hf O O Hf O O O Hf Hf O O O Hf O O O Hf Hf Hf O Hf O O O Hf Hf O O Hf O O O O O Hf O O O O Te O O O Te O O O La Te La O O O Te O O Te Te", "tags": "01001011010111000000111110000110010111011001010100001110001000111111111121122112221212221211211211112221111212112222212221212222212112111211211111111111111111111111111", "positions_angstrom": [[6.141, 8.973, 7.389], [0.281, 9.725, 17.237], [9.391, 1.949, 9.149], [10.166, 5.298, 6.343], [0.768, 7.636, 9.902], [6.963, 2.756, 8.501], [8.326, 3.198, 9.277], [8.814, 10.031, 14.582], [1.742, 6.793, 5.571], [4.37, 8.702, 10.584], [8.683, 5.002, 6.949], [8.835, 0.478, 11.184], [7.998, 3.574, 12.423], [2.241, 7.974, 12.545], [5.403, 3.307, 6.544], [3.148, 7.397, 7.748], [1.824, 9.548, 8.072], [3.17, 6.574, 6.343], [3.683, 3.306, 8.521], [4.172, 9.455, 9.138], [2.912, 8.723, 11.288], [2.606, 6.356, 12.51], [8.914, 7.365, 11.183], [3.51, 3.609, 10.098], [4.68, 7.13, 10.305], [0.199, 6.823, 6.093], [8.494, 9.266, 6.665], [4.538, 7.1, 5.615], [6.724, 8.22, 5.094], [3.161, 2.255, 10.907], [1.88, 3.674, 12.667], [7.877, 6.436, 6.728], [0.592, 8.653, 8.659], [2.329, 4.698, 10.336], [10.077, 9.801, 9.142], [9.033, 0.421, 9.591], [10.488, 7.172, 11.235], [3.021, 10.392, 14.297], [7.638, 0.006, 8.903], [7.739, 6.463, 11.843], [1.343, 7.973, 18.963], [3.407, 5.007, 6.595], [8.854, 4.558, 8.522], [0.303, 5.611, 11.578], [5.357, 8.448, 6.032], [9.095, 0.585, 15.778], [4.016, 9.436, 6.374], [2.755, 1.105, 13.223], [8.147, 7.855, 5.883], [7.968, 3.675, 6.264], [6.979, 1.038, 6.556], [7.304, 10.127, 7.377], [2.123, 2.114, 12.156], [5.428, 5.738, 10.002], [8.308, 5.154, 12.636], [4.506, 4.257, 7.51], [0.11, 7.644, 7.495], [5.345, 5.358, 8.424], [6.919, 7.362, 12.867], [3.329, 9.028, 7.822], [9.567, 7.525, 5.115], [6.842, 2.643, 6.892], [7.912, 3.359, 10.817], [9.859, -0.002, 13.447], [3.427, 4.033, 17.425], [9.764, 1.147, 12.32], [4.803, 4.403, 10.724], [0.629, 8.051, 12.443], [6.913, 5.93, 10.555], [1.806, 5.082, 11.825], [3.233, 1.061, 17.508], [0.713, 1.483, 11.686], [10.226, 3.605, 24.814], [1.513, 1.451, 20.723], [9.204, 8.543, 15.187], [10.224, 10.295, 23.289], [4.975, 9.177, 23.002], [4.986, 7.854, 18.661], [5.109, 6.872, 20.577], [4.974, 6.455, 22.803], [4.975, 3.925, 22.993], [6.722, 3.606, 24.812], [4.872, 2.85, 19.148], [8.474, 9.18, 22.996], [5.058, 1.375, 20.668], [6.724, 5.044, 23.283], [10.227, 6.411, 24.754], [10.222, 1.162, 24.766], [6.703, 3.197, 13.315], [1.474, 9.175, 22.997], [6.683, 0.142, 21.224], [10.097, 2.48, 20.732], [1.474, 7.703, 24.386], [10.297, -0.024, 21.188], [3.149, 4.036, 19.56], [8.475, 3.93, 23.0], [6.717, 5.324, 21.135], [1.25, 0.248, 19.123], [8.619, 10.419, 19.182], [5.07, 1.864, 17.354], [4.982, 1.204, 22.805], [8.474, 6.458, 22.8], [3.221, 8.851, 24.816], [7.011, 7.749, 20.32], [3.014, 5.261, 21.172], [6.768, 5.869, 17.694], [1.334, 1.146, 17.1], [1.474, 2.456, 24.391], [8.492, 6.467, 20.727], [4.974, 7.704, 24.389], [1.394, 5.249, 19.12], [4.817, 5.32, 19.374], [10.227, 5.042, 23.283], [3.225, 6.409, 24.758], [1.479, 6.452, 22.8], [10.223, 8.852, 24.813], [3.224, 10.289, 23.288], [10.297, 9.31, 19.459], [6.724, 6.412, 24.757], [6.725, 8.853, 24.815], [8.476, 1.21, 22.805], [8.401, 1.178, 20.732], [1.476, 3.923, 22.996], [1.503, 2.741, 18.999], [3.226, 3.603, 24.813], [3.225, 5.041, 23.283], [8.474, 7.708, 24.385], [4.976, 2.458, 24.387], [3.227, 1.161, 24.758], [6.58, 4.282, 19.215], [1.47, 1.203, 22.808], [8.56, 4.973, 19.257], [6.818, 0.85, 16.828], [6.725, 10.296, 23.29], [10.299, 3.941, 19.426], [3.212, 2.583, 20.966], [6.793, 3.182, 17.546], [8.475, 2.457, 24.392], [3.292, 7.758, 20.758], [10.298, 5.206, 21.134], [6.729, 1.163, 24.765], [10.078, 7.749, 20.755], [2.7, 8.808, 13.842], [1.507, 6.686, 20.624], [4.984, 2.636, 15.437], [7.027, 2.579, 20.381], [5.272, 0.324, 18.92], [1.991, 0.118, 15.501], [10.375, 8.037, 16.607], [3.288, 0.111, 21.035], [9.157, 2.533, 12.924], [3.17, 4.861, 14.864], [8.15, 2.23, 16.428], [9.146, 7.918, 18.01], [7.303, 9.923, 13.942], [9.512, 2.447, 17.786], [3.275, 9.355, 18.974], [5.355, 6.437, 16.657], [6.902, 9.128, 18.172], [6.187, 7.999, 16.049], [4.627, 10.358, 14.516], [1.325, 2.836, 15.965], [5.756, 8.828, 13.595], [5.944, 5.293, 15.075], [5.418, 9.367, 11.668], [5.025, 3.922, 14.11], [2.044, 4.538, 16.279]]}, "run_times": ["melt and quench of 2 cells with the learned potential PET-MAD, 64 runs (167 atoms): 2,096 to 5,328 s each on 4 vCPUs (AMD EPYC, Intel Xeon).", "r²SCAN relaxation, 128 runs (167 atoms): 142 to 1,165 s each on 16 vCPUs (AMD EPYC, Intel Xeon).", "HSE06 single point, 4 runs (167 atoms): 651 to 1,505 s each on 16 vCPUs (AMD EPYC, Intel Xeon)."]}